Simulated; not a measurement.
{"formula": "Rb3VTeSe3", "space_group": "R3m", "property": "orbital make-up of the electronic states", "method": {"name": "r²SCAN+rVV10, with Löwdin's projections of the states", "program": "our DFT code", "known_error": "In our tests on 61 crystals, our DFT code and VASP agreed within 0.05 eV on a centre and 1 point on a share nine times in ten, but another choice of orbitals often changes a share by 10 to 60% of itself, and typically moves a centre by 0.1 eV, or by 0.3 for an early metal's d and 0.7 for a metal's p."}, "notes": ["Our DFT code projects the states on free atoms' orbitals, made orthogonal by Löwdin's method, and our own script averages over energy, so counts and shares are approximate.", "A shell's centre is the mean energy of the middle 80% of its filled states, over all its element's atoms, and its marks are the means around their 10% and 90% points. Its count includes its share of the bonds, so a formally empty shell has one too.", "Energies are from the valence-band top, and states are counted down to −17 eV. A shell may have gaps between its marks, so its centre is a mean and needn't be a level. Weight in a distant band can pull a mark far out, and the centre too.", "The shares of the highest filled and the lowest empty state are means over any states that are degenerate with them. Those within 0.3 eV can differ, since a flatter band nearby can outweigh that state.", "The rest of the states lies in shells that aren't named, such as most elements' outer s, or in no orbital, as between the atoms. Most metals' empty p shells aren't projected on, so their neighbours' counts and shares take in part of that weight.", "These states are calculated without spin–orbit coupling, which would split Rb 4p, Se 4p and Te 5p.", "The remaining notes are on the crystal's structure and ground state.", "The gap in r²SCAN+rVV10 is typically 20 to 30% too narrow, by our tests."], "values": {"filled_shells": {"Rb 4p": {"electrons_per_atom": 6.0, "centre_eV": -10.59, "lower_mark_eV": -10.9, "upper_mark_eV": -10.4}, "V 3d": {"electrons_per_atom": 3.7, "centre_eV": -1.83, "lower_mark_eV": -3.6, "upper_mark_eV": -1.2}, "Te 5s": {"electrons_per_atom": 1.8, "centre_eV": -9.54, "lower_mark_eV": -10.7, "upper_mark_eV": -9.4}, "Te 5p": {"electrons_per_atom": 4.9, "centre_eV": -1.03, "lower_mark_eV": -2.2, "upper_mark_eV": -0.2}, "Se 4p": {"electrons_per_atom": 4.8, "centre_eV": -1.5, "lower_mark_eV": -2.4, "upper_mark_eV": -0.3}}, "shares_within_0.3_eV_of_the_valence_band_top_percent": {"Se 4p": 55, "Te 5p": 39, "V 3d": 2, "the rest": 4}, "shares_within_0.3_eV_of_the_conduction_band_bottom_percent": {"V 3d": 69, "Se 4p": 18, "Te 5p": 3, "the rest": 9}, "shares_of_the_highest_filled_state_percent": {"Se 4p": 99, "the rest": 1}, "shares_of_the_lowest_empty_state_percent": {"V 3d": 74, "Se 4p": 14, "the rest": 12}}, "structure": {"cell": {"a": 10.899, "c": 8.166}, "sites": [["Rb", "9b", 0.1453, 0.8547, 0], ["V", "3a", 0, 0, 0.6175], ["Te", "3a", 0, 0, 0.3028], ["Se", "9b", 0.2203, 0.7797, 0.3783]], "relaxed_in": "r²SCAN+rVV10", "starting_structure": "a calculated one from the Open Quantum Materials Database"}, "ground_state": {"method": "r²SCAN+rVV10", "program": "our DFT code", "energy_above_hull_meV_per_atom": 52, "magnetic_order": "none"}, "notes_on_the_results": {"notes": ["The highest energy at which Rb 4p holds most of the states is −10.28 eV, and the next band begins 0.65 eV above that."]}, "run_times": {"this_property": ["Our DFT code, r²SCAN+rVV10 single point with density of states (8 atoms, 4×4×4 k-mesh, 9×9×9 k-mesh for the density of states): 57 s on 16 vCPUs (Intel Xeon)."]}}